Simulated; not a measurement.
{"formula": "Hf3B4", "space_group": "Immm", "property": "phonon-limited electrical resistivity", "method": {"name": "Harmonic phonons and their coupling to the electrons by linear response in r²SCAN, without spin–orbit coupling, and then the Boltzmann equation, whose result our own script scales to the converged plasma energy", "program": "dft", "known_error": "In our tests it gave 0.35 to 1.6 times the measured resistivities of 37 compounds, and typically 0.85 times."}, "notes": ["The mesh of phonons stands for a supercell 14 Å wide. The electrons' smearing of 0.4 eV, with which the phonons were calculated, can hide a weak charge-density wave. For the sums over the Fermi surface, the phonons and their coupling were interpolated onto a much denser mesh.", "The resistivity that is given without an axis is the inverse of the conductivity's mean over directions, the mean free path is a mean too, and the plasma energy a root mean square.", "In our tests on 20 superconductors, λ in r²SCAN was typically 1.5 times the value inferred from experiment."], "caution": "Some of these results are doubtful; see the notes after them.", "values": {"resistivity_300K_microohm_cm": 14, "resistivity_by_axis_300K_microohm_cm": {"a": 9.1, "b": 18, "c": 22}, "resistivity_rise_300K_percent_per_K": 0.45, "resistivity_77K_microohm_cm": 1.5, "resistivity_of_8nm_wire_along_best_of_three_axes_300K_microohm_cm": 17, "current_weighted_mean_free_path_300K_nm": 12, "drude_lifetime_300K_fs": 18, "electronic_thermal_conductivity_by_wiedemann_franz_300K_W_per_m_K": 52, "plasma_energy_eV": 4.4, "plasma_energy_by_axis_eV": {"a": 5.7, "b": 3.8, "c": 3.3}, "root_mean_square_fermi_speed_1e6_m_per_s": 0.61, "states_of_both_spins_at_fermi_level_per_eV_per_atom": 0.23, "electron_phonon_coupling_lambda": 0.25, "transport_electron_phonon_coupling": 0.29, "phonon_energy_below_which_half_of_the_transport_coupling_lies_meV": 21, "phonon_energy_below_which_half_of_the_resistivity_at_77K_lies_meV": 19}, "structure": {"cell": {"a": 3.18, "b": 3.493, "c": 14.617}, "sites": [["Hf", "2a", 0, 0, 0], ["Hf", "4j", 0.5, 0, 0.1834], ["B", "4i", 0, 0, 0.4373], ["B", "4j", 0.5, 0, 0.3721]], "relaxed_in": "r²SCAN", "starting_structure": "a calculated one, made by putting other elements into a structure from the Materials Project or the Crystallography Open Database and relaxing it with the learned potential PET-OMat"}, "ground_state": {"method": "r²SCAN", "program": "dft", "energy_above_hull_meV_per_atom": 9, "magnetic_order": "none"}, "notes_on_the_results": {"notes": ["In μΩ cm, the resistivity is 1207 times the transport coupling, λ_tr, over the square of the plasma energy in eV, times 0.81 for how fully 300 K excites the phonons, and times 0.98 for the rest: the current favours the states that scatter least, and the bands change within kT of the Fermi level. The rise with temperature and the value at 77 K are by Ziman's formula, which at 77 K lay 10 to 80% above the full Boltzmann equation in our tests.", "The wire is a square one along a, the best of three directions at right angles, whose walls scatter every electron diffusely. Wires in other directions may differ: in our two tests on cubic metals, they gave up to 7% more in NiAl, and about twice as much in ReO₃.", "The mean free path isn't scaled to the converged plasma energy, and its convergence with the mesh for the Fermi surface wasn't checked. With an eighth of the points on the mesh for the Fermi surface, the resistivity comes out 1% lower, and the wire's differs by 1%. The full mesh's density of states is within 3% of the converged one. The phonons' own mesh wasn't refined. The phonons were calculated directly at none of the wavevectors that would double the primitive cell, so an instability there could be missed."]}, "run_times": {"this_property": ["r²SCAN single point, 2 runs (7 atoms): 6 s (147 k-points) and 30 s (1,152 k-points) on 4 vCPUs (Intel Xeon).", "r²SCAN relaxation (7 atoms, 512 k-points, 5 steps): 13 s on 4 vCPUs (Intel Xeon Platinum 8375C).", "r²SCAN DFPT electron–phonon coupling with its ground state, Boltzmann resistivity and Eliashberg equations (7 atoms, 200 k-points, 25-point q-mesh, 5,400-point fine k- and q-mesh): 22 min on 60 vCPUs (Intel Xeon).", "Together these used 22 vCPU-hours."]}}